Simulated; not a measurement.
{"formula": "CsRhMo2O8", "space_group": "P-3m1", "property": "elastic stiffness", "method": {"name": "r²SCAN, from the stresses under strains of about 1% with the atoms relaxed, at 0 K", "program": "dft", "known_error": "In our tests of r²SCAN on semiconductors and insulators without moments, the bulk modulus was typically 6% from the measured one (167 crystals), and the shear modulus 4%, mostly too high (57)."}, "notes": ["The constants are the independent ones, in Voigt's notation, with x along a and y in the plane of a and b.", "The first three moduli are a polycrystal's, as Hill's means of Reuss's and Voigt's bounds, and they give the sound speeds and the Debye temperature. The hydrostatic bulk modulus is a single crystal's, in the limit of zero pressure. The minimum conductivity is Cahill's estimate of what vibrations alone would carry in the same solid fully disordered, at high temperature, and isn't the crystal's.", "An elastically stable crystal can still have unstable vibrations.", "The remaining notes are on the crystal's structure and ground state.", "In our tests on compounds of Rh, Ir, Pd, Pt or Au with oxygen or a halogen, the gap in r²SCAN was typically 30 to 50% narrower than HSE06's, which may itself be too wide."], "caution": "Some of these results are doubtful; see the notes after them.", "values": {"bulk_modulus_GPa": 33.5, "shear_modulus_GPa": 19.6, "young_modulus_GPa": 49.2, "poisson_ratio": 0.26, "elastically_stable": true, "elastic_constants_GPa": {"C11": 94.4, "C12": 50.7, "C13": 17.2, "C33": 25.4, "C44": 20.2, "C14": 2.3}, "density_g_per_cm3": 4.06, "hydrostatic_bulk_modulus_GPa": 24.3, "bulk_modulus_bounds_GPa": [24.3, 42.7], "shear_modulus_bounds_GPa": [18.1, 21.0], "universal_anisotropy_index": 1.6, "bulk_over_shear_modulus": 1.71, "young_moduli_along_x_y_z_GPa": [63.8, 63.8, 21.3], "linear_compressibilities_along_x_y_z_per_TPa": [2.65, 2.65, 35.8], "longitudinal_sound_speed_km_per_s": 3.83, "transverse_sound_speed_km_per_s": 2.2, "mean_sound_speed_km_per_s": 2.44, "debye_temperature_K": 272, "minimum_lattice_thermal_conductivity_W_per_m_K": 0.64}, "structure": {"cell": {"a": 5.721, "c": 8.01}, "sites": [["Cs", "1a", 0, 0, 0], ["Rh", "1b", 0, 0, 0.5], ["Mo", "2d", "1/3", "2/3", 0.2885], ["O", "2d", "1/3", "2/3", 0.0732], ["O", "6i", 0.162, 0.838, 0.3547]], "relaxed_in": "r²SCAN", "starting_structure": "a calculated one from the Open Quantum Materials Database"}, "ground_state": {"method": "r²SCAN", "program": "dft", "energy_above_hull_meV_per_atom": 11, "magnetic_order": "none"}, "notes_on_the_results": {"notes": ["The crystal is so anisotropic that its polycrystal's bulk modulus, and what follows from that, is only a rough guide.", "The remaining notes are on the crystal's structure and ground state.", "The crystal lies 11 meV per atom above another structure of this formula, one built by analogy with a form of CsMnMo₂O₈, in space group C2/m."]}, "run_times": {"this_property": ["r²SCAN relaxation in a fixed cell for the elastic constants, 4 runs (12 atoms, 100 k-points): from 5 s (4 steps) to 19 s (7 steps) on 16 vCPUs, summing to 47 s.", "r²SCAN relaxation in a fixed cell for the elastic constants (12 atoms, 100 k-points, 2 steps): 6 s on 4 vCPUs (AMD EPYC).", "Together these used 13 vCPU-minutes."]}}